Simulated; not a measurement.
{"property": "capture of carriers at a defect's level", "host": "Hf₀.₅Zr₀.₅O₂ in hafnia's polar orthorhombic form, with Hf and Zr in alternate (001) planes", "formula": "HfZrO4", "space_group": "Pc", "defect": "Pt on a site of Hf", "symbol": "Pt_Hf", "level": "(+1/0)", "series": ["Capture at the levels of Pt_Hf in Hf₀.₅Zr₀.₅O₂ in hafnia's polar orthorhombic form, with Hf and Zr in alternate (001) planes", "Capture at the (+1/0) level of Pt_Hf in Hf₀.₅Zr₀.₅O₂ in hafnia's polar orthorhombic form, with Hf and Zr in alternate (001) planes, alone and with a neighbouring defect", "Capture at the (+1/0) level of defects on a site of Hf in Hf₀.₅Zr₀.₅O₂ in hafnia's polar orthorhombic form, with Hf and Zr in alternate (001) planes", "Capture at the (+1/0) level of Pt on a cation's site, in several hosts"], "method": "Every value is calculated by DFT, and not measured, in our plane-wave PAW DFT code. Each is under its method's name: the screened hybrid HSE06; DD-r²SCAN, which is r²SCAN with a share of 1/ε∞ = 0.205 of unscreened exact exchange; the middle-range hybrid HISS; or plain r²SCAN, whose gap is too narrow. The cell has 144 sites, on r²SCAN's lattice, with one mean-value k-point and smooth cutoffs centred on 510 eV (HSE06 and HISS) and 570 eV (DD-r²SCAN and r²SCAN). Each charge's start came from a search of many sites, shapes and spins in r²SCAN and HSE06. HSE06 relaxed those starts. To find two states that a downhill path joins, one charge's structure is then given the other charge and relaxed. Each method relaxed both states at those spins, and followed each along the line through the minima, with closed shells kept unpolarised. Lower electronic states were searched for at both minima's structures, and not at the other points. The points take a looser SCF tolerance than the default, which moved a test's energy by under 0.2 meV. Where the carrier leaves its orbital on the defect, the difference of the two curves is extended as a straight line. Levels have Kumagai and Oba's correction (Phys. Rev. B 89, 195205), and count from that method's own band edges. The ions beyond the cell are added, as a second vibration that a point charge displaces, to the relaxation energies, Huang–Rhys factors, light, barriers and cross-sections. Cross-sections follow Alkauskas, Yan and Van de Walle (Phys. Rev. B 90, 075202), on each method's anharmonic curves. All take HSE06's electron–phonon coupling with the bands within 26 meV of the edge, uncorrected for the cell's charge, and a point charge's Sommerfeld factor at HSE06's harmonic mean mass. That analysis is by our own code. There is no spin–orbit coupling, dispersion term, vibrational entropy or narrowing of the gap by vibrations.", "lab_check": {"result": "This kind missed most of the marks that were set before it was compared with measurements. Only its levels passed. The figures are HSE06's, mostly for Si, Ge and GaN, and no gate oxide or silicon nitride was checked.", "levels": "Passed in HSE06 and DD-r²SCAN, and missed in the other two. 55 of 57 were found, and missed by 0.13 eV on average (10% of the gap), and by up to 0.67. DD-r²SCAN's missed by 0.13, HISS's by 0.18 and r²SCAN's by 0.28. Differences within a host missed by 0.14 eV, which is 90% of their mean size, though those over 0.2 eV had the right sign in 93% of pairs. The only three in oxides (Ga₂O₃ and ZnO) were all about 0.4 eV too shallow (34 to 71% of their depth). HSE06's gaps of GaN and AlN are 8% too narrow, and the other hybrids' 5 to 16% too wide. Oxides' gaps may be further off.", "relaxation_energies": "Missed. 20 were too large by 0.17 eV on average (53% of the measured mean), as an offset and not a factor, and the other hybrids' were larger still. In GaN about 0.07 eV of that comes from how the measured ones are defined. Changes within a host were good to 28%, and those over 0.1 eV had the right sign in 96% of pairs. Ten phonon energies were 37% too low, largely as they leave out the ions beyond the cell.", "light": "Missed. All 16 energies were too low, by 0.45 eV on average (17%; DD-r²SCAN's missed by 12% and HISS's by 11%) and by up to 1.3 in ZnO, though changes over 0.2 eV within a host all had the right sign. Ten widths in GaN were within 11% on average, but their order was unreliable.", "cross_sections": "Missed badly. 30 of 44 got a value. The 16 that release under three times their relaxation energy were off by a median factor of 10, and by up to 10⁵. The other 14 were off by a median factor of about 6,000, and by up to 10¹⁰ or more, nearly all too low, as were all 7 at attractive centres.", "barriers": "Missed. The cross-sections' own had a value for only 11, which missed by 0.02 eV on average, or as much as their size. Of the 16 classical barriers on the curves, 8 were under 0.1 eV, and the rest were 0.12 to 2.3 eV. So a high barrier or a small cross-section here doesn't show that the real capture is slow."}, "known_error": "A random sample, of 69 levels of 25 defects, was repeated in HSE06 in a cell about twice as large, at one k-point. In gaps over 2 eV the levels moved by 0.3% of the gap on average, the relaxation energies by 1.5% of their mean and the barriers by 5% of theirs. In narrower gaps those were 1.3%, 7% and 27%, the last mostly in a few cases. Cross-sections typically moved under twofold, but at worst by over 10⁵ (in Ge). By the later, fuller set of those repeats, about one in nine distances between the minima, and one in seven Huang–Rhys factors, moved by 10% or more. Searching 26 crossings in all coordinates changed their barriers by about 20% of their mean, and lowered 5 by over 0.1 eV. In a small cell, VASP's HSE06 repeated 172 sums of the two relaxation energies to 0.3% of their mean in the wider gaps, and to 0.5% in the narrower. In one more it ended in another electronic state, and was 55% higher. A barrier that rests on an extended curve is rough. Searching 47 defects again, with three times the random moves, found a state that was over 0.1 eV lower at 5 of their 154 stable charges (3%), all in oxides.", "definitions": "Q is the mass-weighted distance along the straight line from the higher charge's minimum (x = 0) to the lower's (x = 1). A charge's relaxation energy is its energy at the other's structure above its own minimum. Its phonon energy is from the cell's curvature along Q about that minimum, and its Huang–Rhys factor counts the phonons in its relaxation. A barrier on the curves is the least classical energy at which the two states meet, with the carrier at its band's edge. Tunnelling or a crossing off the line can make a real activation energy far lower, and a repulsive centre's field adds to it. Marcus's is (released − λ)²/4λ, for the mean relaxation energy λ, where the two are within twofold. A capture is inverted if it releases more than the final charge's relaxation energy. Light's energies are vertical ones, between the level and that band's edge. They're given where they lie in the gap and both charges keep the carrier on the defect, and don't show that it glows. A width is at half height, for a Gaussian. It takes one vibration along the line for all those in the cell, and so is narrower than they would give wherever soft and stiff ones both take part. A cross-section is for direct capture by many phonons alone, into one final structure, and is the coefficient over √(3kT/m), with the density-of-states mass. It leaves out capture through excited or hydrogen-like states, other vibrations, Auger capture and light, so a real one can be far larger. The carrier is taken to be in its band, though many oxides trap holes by themselves. A host's atom between the sites, with an empty site beside it, has sometimes just swung aside by about 1 Å, with its bonds whole. A small v is a vacancy.", "notes_with_values_in_HSE06_unless_they_name_another_method": ["In this host HSE06 traps a hole with no defect, about 0.35 eV from its band's edge. So a defect binds one only by as much as its level is deeper than that."], "band_gap_eV": {"HSE06": 5.62, "DD-r²SCAN": 6.33, "HISS": 6.49, "r²SCAN": 4.47}, "level_above_valence_band_eV": {"HSE06": 1.04, "DD-r²SCAN": 1.39, "HISS": 1.45, "r²SCAN": 0.48}, "distance_between_the_minima_u½Å": {"HSE06": 2.47, "DD-r²SCAN": 2.66, "HISS": 3.01, "r²SCAN": 1.96}, "longest_move_of_an_atom_Å": {"HSE06": 0.18, "DD-r²SCAN": 0.18, "HISS": 0.19, "r²SCAN": 0.14}, "part_of_each_relaxation_energy_from_ions_beyond_the_cell_eV": 0.29, "states": [{"charge": 1, "net_spin_μB": 1, "structure_in_HSE06": "One Pt lies 0.36 Å from a 7-fold site of Hf, with 6 O at 1.92 to 2.05 Å.", "relaxation_is_a_rough_one_from_an_extended_curve_in": "r²SCAN", "relaxation_energy_eV": {"HSE06": 0.93, "DD-r²SCAN": 0.99, "HISS": 1.13, "r²SCAN": 0.71}, "phonon_energy_meV": {"HSE06": 31, "DD-r²SCAN": 29, "HISS": 28, "r²SCAN": 33}, "Huang_Rhys_factor": {"HSE06": 24.0, "DD-r²SCAN": 27.0, "HISS": 34.0, "r²SCAN": 16.0}}, {"charge": 0, "net_spin_μB": 0, "structure_in_HSE06": "One Pt lies 0.36 Å from a 7-fold site of Hf, with 6 O at 1.98 to 2.08 Å.", "relaxation_energy_eV": {"HSE06": 1.02, "DD-r²SCAN": 1.07, "HISS": 1.16, "r²SCAN": 0.84}, "phonon_energy_meV": {"HSE06": 33, "DD-r²SCAN": 32, "HISS": 31, "r²SCAN": 35}, "Huang_Rhys_factor": {"HSE06": 26.0, "DD-r²SCAN": 28.0, "HISS": 32.0, "r²SCAN": 19.0}}], "electron_capture": {"reaction": "Pt_Hf(+1) + e⁻ → Pt_Hf(0)", "centre": "attractive", "energy_released_eV": {"HSE06": 4.58, "DD-r²SCAN": 4.94, "HISS": 5.04, "r²SCAN": 3.99}, "barrier_on_the_curves_eV": {"HSE06": "over 2.5", "DD-r²SCAN": "over 2.5", "HISS": "over 2.5", "r²SCAN": "over 2.5"}, "Marcus's_barrier_eV": {"HSE06": "over 2.5", "DD-r²SCAN": "over 2.5", "HISS": "over 2.5", "r²SCAN": "over 2.5"}, "emitted_light_eV": {"HSE06": 3.55, "DD-r²SCAN": 3.88, "HISS": 3.88, "r²SCAN": 3.15}, "its_width_at_0_K_eV": {"HSE06": 0.51, "DD-r²SCAN": 0.5, "HISS": 0.51, "r²SCAN": 0.49}, "absorbed_light_that_frees_the_carrier_eV": {"HSE06": 5.51, "DD-r²SCAN": 5.93, "HISS": 6.17}, "doubts_on_the_cross_section": "In HSE06 the capture releases over three times its relaxation energy, where one vibration gives far too little, and other routes usually take over. An attractive centre often captures much faster through its hydrogen-like states.", "direct_multiphonon_cross_section_at_300_K_cm²": {"HSE06": "under 1e-24", "DD-r²SCAN": "under 1e-24", "HISS": "under 1e-24", "r²SCAN": "under 1e-24"}, "in_HSE06": {"coupling_eV_per_u½Å": 0.012, "coupling_taken_at": "Pt_Hf(0)", "Sommerfeld_factor_at_300_K": 9.2}}, "hole_capture": {"reaction": "Pt_Hf(0) + h⁺ → Pt_Hf(+1)", "centre": "neutral", "energy_released_eV": {"HSE06": 1.04, "DD-r²SCAN": 1.39, "HISS": 1.45, "r²SCAN": 0.48}, "barrier_rests_on_an_extended_curve_in": "HSE06, DD-r²SCAN, HISS and r²SCAN", "barrier_on_the_curves_eV": {"HSE06": 0.0, "DD-r²SCAN": 0.06, "HISS": 0.03, "r²SCAN": 0.02}, "Marcus's_barrier_eV": {"HSE06": 0.0, "DD-r²SCAN": 0.03, "HISS": 0.02, "r²SCAN": 0.03}, "emitted_light_eV": {"HSE06": 0.11, "DD-r²SCAN": 0.4, "HISS": 0.32}, "absorbed_light_that_frees_the_carrier_eV": {"HSE06": 2.06, "DD-r²SCAN": 2.46, "HISS": 2.62, "r²SCAN": 1.32}, "direct_multiphonon_cross_section_at_300_K_cm²": {"HSE06": 9.9e-15, "DD-r²SCAN": 3.3e-15, "HISS": 7e-15, "r²SCAN": 3.4e-15}, "its_range_among_the_hybrids_in_decades": 0.5, "in_HSE06": {"coupling_eV_per_u½Å": 0.022, "coupling_taken_at": "Pt_Hf(+1)", "Sommerfeld_factor_at_300_K": 1.0, "coefficient_at_300_K_cm³_per_s": 7.3e-08, "cross_section_cm²": {"150 K": 1.5e-14, "450 K": 7.5e-15}, "its_activation_energy_near_300_K_eV": -0.02}}, "agreement_between_methods": {"the_level_lies": {"in the gap's lower half": "HSE06, DD-r²SCAN, HISS and r²SCAN"}, "the_lower_barrier_on_the_curves_is": {"the hole's": "HSE06, DD-r²SCAN, HISS and r²SCAN"}, "the_electron's_capture_is": {"inverted": "HSE06, DD-r²SCAN, HISS and r²SCAN"}, "the_hole's_capture_is": {"inverted": "HSE06, DD-r²SCAN and HISS", "not inverted": "r²SCAN"}, "range_of_λ_among_the_hybrids_as_percent_of_its_mean": 16}, "atoms_in_HSE06": {"orbital_that_takes_the_carrier": "By Löwdin's projections at x = 0.5 and one k-point, which can make like atoms differ, it has 48% on O1 (mostly p) and 28% on Pt1 (mostly d), and 1% on the half of the atoms that is furthest from the defect.", "bonds_and_near_distances_that_change_most_Å_from_+1_to_0": ["O1–Hf1 2.433 → 2.192", "Zr1–O1 2.386 → 2.168", "O1–Pt1 1.917 → 2.060", "O7–Zr1 2.201 → 2.315", "Hf1–O8 2.059 → 2.139", "O9–Hf1 2.252 → 2.327"], "columns": "atom | place at x = 0, in Å from the defect's middle | move to x = 1, in Å | moments at x = 0 and 1, in μB | Bader charges likewise", "nearest_atoms": ["Pt1 | 0.00 0.00 0.00 | -0.01 0.02 0.00 | 0.28 0.00 | 1.81 1.68", "O1 | -1.03 1.36 -0.87 | -0.06 0.17 -0.02 | 0.57 0.00 | -0.86 -1.22", "O2 | 0.21 0.94 1.72 | -0.01 0.02 0.01 | 0.03 0.00 | -1.16 -1.18", "O3 | 1.52 0.94 -0.86 | -0.02 0.02 -0.02 | 0.00 0.00 | -1.18 -1.20", "O4 | 1.04 -1.33 1.04 | -0.02 -0.01 -0.01 | 0.01 0.00 | -1.22 -1.22", "O5 | 0.60 -1.28 -1.46 | 0.02 -0.01 -0.03 | 0.04 0.00 | -1.20 -1.24", "O6 | -1.52 -1.03 0.92 | -0.02 0.01 0.01 | 0.00 0.00 | -1.21 -1.23", "Zr1 | -0.55 2.66 -2.82 | -0.03 -0.07 0.10 | 0.00 0.00 | 2.73 2.74", "Hf1 | -2.98 2.63 -0.16 | 0.10 -0.05 -0.03 | 0.00 0.00 | 2.77 2.77", "O7 | 0.99 3.66 -4.03 | 0.01 0.00 0.01 | 0.00 0.00 | -1.38 -1.38", "O8 | -4.30 3.65 1.05 | 0.02 -0.01 -0.02 | 0.00 0.00 | -1.38 -1.39", "O9 | -4.51 3.63 -1.47 | 0.01 0.00 -0.02 | 0.00 0.00 | -1.39 -1.39"]}, "curves_in_HSE06": {"columns": "x | Q in u½Å | the cell's energy in eV above its own minimum, of Pt_Hf(+1) | of Pt_Hf(0). Brackets mark a point that the curve leaves out, as one charge's electrons are changing their state there or before it, and a dash one that wasn't obtained.", "points": ["-1.81 | -4.48 | 2.628 | 5.885", "-1.36 | -3.37 | 1.420 | 4.072", "-0.91 | -2.26 | 0.613 | 2.644", "-0.45 | -1.12 | 0.146 | 1.530", "0.00 | 0.00 | 0.000 | 0.738", "0.25 | 0.62 | 0.043 | 0.422", "0.50 | 1.23 | 0.169 | 0.191", "0.75 | 1.85 | 0.374 | 0.049", "1.00 | 2.47 | 0.647 | 0.000", "1.43 | 3.52 | (1.179) | 0.155", "1.83 | 4.51 | – | 0.627", "2.20 | 5.44 | – | 1.432", "2.57 | 6.35 | – | 2.639"]}, "repeats": {"HSE06_in_96_sites_at_one_k_point": {"level_above_valence_band_eV": 1.07, "distance_u½Å": 2.44, "relaxation_energies_eV": [0.94, 1.03], "barriers_eV": {"electron": "over 2.5", "hole": 0.01}, "sum_of_that_cell's_own_two_relaxation_energies_at_those_structures_eV": {"HSE06 in our DFT code": 1.315, "HSE06 in VASP 6.6.1, at 600 eV": 1.316}}}, "host_crystal": {"primitive_cell_Å": ["0.0000 5.0511 0.0000", "-0.0077 0.0000 5.0781", "5.2654 0.0000 -0.0080"], "supercell_matrix": [[-2, 1, -1], [1, -2, -1], [-1, -2, 1]], "nearest_image_Å": 12.5, "means_over_directions_in_r²SCAN": {"optical_permittivity": 4.88, "static_permittivity": 23.6, "mean_longitudinal_optical_phonon_meV": 83}, "masses_of_one_band_and_valley_in_HSE06": {"electron": {"density_of_states": 1.8, "harmonic_mean": 1.8}, "hole": {"density_of_states": 2.5, "harmonic_mean": 1.7}}}, "run_times": ["HSE06 relaxation and search for lower electronic states in our DFT code, 3 runs (144 atoms): 29 to 35 s each on one H200.", "HSE06 in our DFT code: both charges' relaxations, the points of both curves, and the searches for lower electronic states, 2 runs (96 to 144 atoms): 151 to 220 s each on one H200.", "HSE06 relaxation of the perfect supercell, and band edges in the primitive cell, in our DFT code, 2 runs (96 to 144 atoms): 12 to 24 s each on one H200.", "HSE06 electron–phonon couplings with the band edges in our DFT code (144 atoms): 162 s on one H200.", "DD-r²SCAN in our DFT code: both charges' relaxations, the points of both curves, and the searches for lower electronic states (144 atoms): 304 s on one H200.", "DD-r²SCAN relaxation of the perfect supercell, and band edges in the primitive cell, in our DFT code (144 atoms): 31 s on one H200.", "HISS in our DFT code: both charges' relaxations, the points of both curves, and the searches for lower electronic states (144 atoms): 288 s on one H200.", "HISS relaxation of the perfect supercell, and band edges in the primitive cell, in our DFT code (144 atoms): 34 s on one H200.", "r²SCAN in our DFT code: both charges' relaxations, the points of both curves, and the searches for lower electronic states (144 atoms): 650 s on 32 vCPUs (AMD EPYC).", "r²SCAN relaxation of the perfect supercell, and band edges in the primitive cell, in our DFT code (144 atoms): 30 s on 32 vCPUs (AMD EPYC)."]}